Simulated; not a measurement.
{"formula": "NdAuSb", "space_group": "P6_3/mmc", "property": "plasma frequency and Fermi velocity", "method": {"name": "r²SCAN", "program": "Our DFT code and BoltzTraP2 26.3.1", "known_error": "In our tests on 28 metals, its plasma frequencies missed the measured ones by 13% in the median and were mostly too high, most of all in the magnets Fe and FeSn, at 1.7 and 2.6 times the measured."}, "notes": ["BoltzTraP2 interpolated the bands from 6888 irreducible k-points. The sums over the Fermi surface are at 300 K, without spin–orbit coupling. The plasma frequency is Drude's, unscreened. All electrons are taken to have one mean free path λ, which isn't calculated. Correlations that make electrons heavier are left out.", "The remaining notes are on the crystal's structure and ground state.", "Nd is calculated as trivalent, with its 4f electrons held in the core, so their moment and levels are left out. Its PAW file is pslibrary's, regenerated with an added f projector that was set by agreement with VASP.", "The ground state's values with spin–orbit coupling are our DFT code's without it, plus the changes that VASP finds in r²SCAN, since our DFT code can't add it with our PAW files that hold 4f electrons in the core."], "caution": "Some of these results are doubtful; see the notes after them.", "values": {"plasma_frequency_eV": 0.84, "rms_fermi_velocity_1e5_m_per_s": 4.08, "resistivity_times_mean_free_path_1e-16_ohm_m2": 327, "lowest_plasma_frequency_eV": 0.73, "highest_plasma_frequency_eV": 0.88, "resistivity_times_mean_free_path_along_best_axis_1e-16_ohm_m2": 297, "resistivity_times_mean_free_path_along_worst_axis_1e-16_ohm_m2": 409}, "structure": {"cell": {"a": 4.621, "c": 16.819}, "sites": [["Nd", "2a", 0, 0, 0], ["Nd", "2b", 0, 0, 0.25], ["Au", "4f", "1/3", "2/3", 0.1618], ["Sb", "4f", "1/3", "2/3", 0.6103]], "relaxed_in": "r²SCAN", "starting_structure": "a measured one from the Crystallography Open Database"}, "ground_state": {"method": "r²SCAN", "program": "our DFT code", "energy_above_hull_meV_per_atom": 2, "magnetic_order_without_4f_moments": "none"}, "notes_on_the_results": {"notes": ["The plasma frequency is 0.88 eV in the ab plane and 0.73 along c, with a root mean square of 0.84. On their own k-mesh, these sums have 0.042 states per eV and atom at the Fermi level.", "The resistivity times λ is 297 × 10⁻¹⁶ Ω m² in the ab plane and 409 along c, with a harmonic mean of 327.", "In this method it has few carriers, whose number rests on a slight overlap of the bands, so these figures are only rough.", "The remaining notes are on the crystal's structure and ground state.", "The ground state's bands, in r²SCAN, touch or overlap only slightly, and that functional can close a real gap."]}, "run_times": {"this_property": ["Our DFT code, r²SCAN single point with band energies (12 atoms, 243 k-points, bands at 28 k-points): 24 s on 4 vCPUs (AMD EPYC).", "Our DFT code, r²SCAN single point with band energies, 20 runs (12 atoms, 243 k-points): from 13 s (bands at 72 k-points) to 76 s (bands at 984 k-points) on 16 vCPUs (AMD EPYC), summing to 16 min.", "BoltzTraP2, band interpolation and Boltzmann transport, 6 runs (12 atoms): from 4 s (6 bands, 28 irreducible k-points) to 54 s (7 bands, 2,610 irreducible k-points) on 4 vCPUs, summing to 78 s.", "BoltzTraP2, band interpolation and Boltzmann transport (12 atoms, 7 bands, 6,888 irreducible k-points): 5.8 min on 32 vCPUs (AMD EPYC).", "Together these used 7.4 vCPU-hours."]}}